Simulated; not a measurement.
{"step": "Ti(N(CH3)2)2Cl2* → Ti(CH3NCH2)(N(CH3)2)Cl2* + H*", "covered_by": "Al*, 24 in the cell, or 17.5 a nm²", "face": "γ-TiAl(110)", "about": "Part of a network of reactions for the thermal atomic layer deposition of TiAl on itself. The slab was cut from the crystal at rev-vdW-DF2's lattice (a = 2.808, c = 4.064 Å), and is 8.4 Å thick, with its lowest 57% of atoms held and Al outermost. Its indices are those of the usual four-atom cell, whose a is √2 times that one. In rev-vdW-DF2 it had the lowest surface energy, by only 1 to 3%, of 8 endings of 5 low-index faces that aren't polar, each in its smallest cell, at chemical potentials midway between those of the film's equilibria with its two neighbouring solids. In rev-vdW-DF2's tests of this slab with Cl, CO and an adatom, a finer k-mesh than the energies' moved an energy of adsorption by up to 0.02 eV (1.3%), a wider cell (where the site was the same) by 0.02 eV (1.4%), and more held layers by 0.09 eV (6.0%), where the percentages are of those energies' mean size. The film is taken to be this form of the crystal, though it may grow in another, or be amorphous. The clean slab has no moment in rev-vdW-DF2, but r²SCAN+rVV10 has a magnetic state that is 5 meV an atom lower, which isn't used.", "method": "Plane-wave PAW DFT in our DFT code. rev-vdW-DF2 made the structures and vibrations, from starts that learned potentials proposed, and r²SCAN+rVV10, optB88-vdW and RPBE are single points on those structures. optB88-vdW is close kin to rev-vdW-DF2, so their agreement shows little. RPBE has no dispersion, so it binds large fragments too weakly, to the slab and to each other. A star marks what is adsorbed. Energies are electronic, with no zero-point energy unless they say so. PET-MAD ran with D3 dispersion. The slab is Al48Ti36, with its lowest 48 atoms held, in a cell of 1.37 nm² by 30 Å, with a dipole correction. Its k-mesh is 2×2 shifted for structures and 3×3 for energies, which are extrapolated from a Gaussian smearing of 0.2 eV. Each energy had a search for lower electronic states. rev-vdW-DF2's also tested for a magnet, and the other methods have spin only where it found one. In a bond or a structure the slab's atoms are marked (s) and the layer's (l), and z is from the slab's highest atom under the layer alone. Atoms count as bonded within 1.22 times the sum of their covalent radii plus 0.1 Å, and hollows of different stacking aren't told apart. Wavenumbers are with the slab held still, so by the reduced mass the stretch of a bond to one of its atoms is too low, by up to about half where that atom is much the lighter. The layer is held still too, so the stretch of a heavy atom's bond to one of its light atoms can be several times too low. The layer serves as the surface. Its atoms stay near their places in the lowest arrangement found in which all touch the slab, and none of the slab's moves by over about 1.8 Å. Each energy is taken against that layer alone. Whatever the equation names is added to the whole layer. Whether such a layer would form, or last at a process's temperature, isn't tested here. Each reactant and product is at its lowest found, in a cell of its own with the whole layer.", "the_layer_alone_in_rev-vdW-DF2": {"copies_by_their_bonds": {"Al to 4 Al and 1 Ti": 12, "Al to 1 Al": 12}, "contacts_of_bonding_length_between_copies": {"Al–Al": 72}}, "search": "The learned potential PET-MAD began 18 scans and 40 guesses with the bonds half made, and refined the lowest. DFT tried 3 of its lowest paths, and a lower one may exist. Moves between sites are taken to be faster than the step.", "known_errors": ["Against 15 barriers of small molecules on Ru, Rh, Ir and NiAl, derived from measurements (three are those of functionals that match molecular beams, one of them RPBE), the mean absolute error was 0.41 eV (46% of the mean size) in rev-vdW-DF2, 0.50 (55%) in r²SCAN+rVV10, 0.35 (39%) in optB88-vdW and 0.16 (18%) in RPBE. On average rev-vdW-DF2 put the 7 from the gas 0.56 eV (77%) too low, the 5 splittings on the surface 0.29 eV (31%) too low and the 3 recombinations 0.28 eV (22%) too high. In rev-vdW-DF2, 29 differences between them of over 0.2 eV (0.87 on average) were 58% off, and 86% had the right sign. So rev-vdW-DF2 missed our pass mark (0.2 eV and 25%, with differences under 50% off and 85% right in sign). RPBE met it. Trends between faces are barely tested. No measured case had a halogen, a precursor or a large ligand, or was on Mo or a silicide.", "In all 26 whole reactions that were checked against tabulated enthalpies (of metal halides, carbonyls and RuO₄), all four methods put the way from the gaseous precursor to the film too far uphill, by a mean 1.6 to 1.9 eV a molecule (47% to 57% of the mean size). Their spread doesn't show this error, and how it's shared among the steps is unknown.", "That check is of clean faces. Among spectators only two values were checked, water's binding among O on Ru and CO's barrier to burning among O on Rh (with 0.44 of a layer, against the measured 0.5), and the mean absolute error was 0.18 eV (20% of the mean size) in rev-vdW-DF2, 0.33 (37%) in r²SCAN+rVV10, 0.18 (21%) in optB88-vdW and 0.27 (30%) in RPBE. These are too few for a pass.", "A lower arrangement may exist. A fragment that is no step's reactant has seldom had such a start.", "Of 161 random states and tops on covered faces, a search twice as long from another seed found one lower by over 0.1 eV for 29 (18%), by 1.12 eV at most, and only a higher one for 25. It found one for 1 of the 2 that had none.", "In 14 random cases with no spin in the narrower cells, VASP's r²SCAN+rVV10 gave the saddles' heights over their two ends within 0.008 eV of this program's on average (1.0% of their mean size), and 0.04 eV at worst."], "outcome": "The top is a saddle that was converged on DFT's forces, with a negative curvature along its mode. DFT relaxations from its two sides gave the structures before and after it. Those could stop at 0.05 eV/Å, so either may be a shelf and no true minimum.", "top_above_the_reactants_eV": {"covered": {"rev-vdW-DF2": 0.8, "r²SCAN+rVV10": 0.86, "optB88-vdW": 0.82, "RPBE": 0.82, "range": "0.06 eV, 7% of their mean size (0.06 eV without RPBE)"}, "clean": {"rev-vdW-DF2": 1.35, "r²SCAN+rVV10": 1.41, "optB88-vdW": 1.42, "RPBE": 1.48}}, "top_above_the_free_molecule_eV": {"covered": {"rev-vdW-DF2": -0.79, "r²SCAN+rVV10": -1.0, "optB88-vdW": -0.82, "RPBE": 1.29, "range": "2.29 eV, 235% of their mean size (0.21 eV without RPBE)", "signs": "differ, but only by RPBE's"}, "clean": {"rev-vdW-DF2": -0.97, "r²SCAN+rVV10": -1.1, "optB88-vdW": -0.99, "RPBE": 1.05}}, "rise_of_the_top_from_the_clean_face_eV": {"rev-vdW-DF2": 0.18, "r²SCAN+rVV10": 0.1, "optB88-vdW": 0.16, "RPBE": 0.24, "range": "0.14 eV, 82% of their mean size (0.08 eV without RPBE)", "signs": "agree"}, "rates": {"about": "By transition-state theory, at kT/h over the highest in free energy of the top and the two sides, with no tunnelling, diffusion or count of equivalent paths. Where two fragments meet, a constant is per site, and is to be multiplied by both coverages. The adsorbate's atoms vibrate harmonically on a rigid slab, with imaginary modes and those under 50 cm⁻¹ raised to that, which understates the entropy of what is loosely bound. They leave out the layer's own vibrations and the entropy of its arrangements. The products apart have no energy here, so no rise to them is counted.", "°C": [200, 300, 400], "forward": {"rev-vdW-DF2_zero_point_change_to_the_top_eV": -0.17, "rev-vdW-DF2_prefactor_over_the_top_at_300_°C_per_s": "7.4e+12", "log10_rate_constant_per_s": {"rev-vdW-DF2": [6.1, 7.3, 8.2], "r²SCAN+rVV10": [5.4, 6.8, 7.7], "optB88-vdW": [5.9, 7.2, 8.1], "RPBE": [5.9, 7.2, 8.1], "range": [0.7, 0.5, 0.5], "range_without_RPBE": [0.7, 0.5, 0.5]}}, "from_the_gas": {"about": "Of an ideal gas that is trapped at every collision, and then either leaves or takes this step, on 15 sites a nm².", "collisions_per_site_and_s_at_10_Pa": [5600.0, 5100.0, 4700.0], "log10_chance_per_collision": {"rev-vdW-DF2": [-0.1, -1.0, -2.0], "r²SCAN+rVV10": [0.0, 0.0, -0.5], "optB88-vdW": [0.0, -0.8, -1.8], "RPBE": [-21.6, -19.2, -17.5], "range": [21.6, 19.2, 17.0], "range_without_RPBE": [0.1, 1.0, 1.5]}}}, "in_rev-vdW-DF2": {"apart": {"Ti(N(CH3)2)2Cl2*": "Ti to 5 Al; N to 1 Al (×2); Cl to 1 Al (×2)", "H*": "H to 2 Al"}, "along_the_path": {"before": {"eV_against_the_top_on_the_structures_mesh": -0.57, "parting_C7–H10_Å": 1.1, "bonded": "Ti to 5 Al; N to 1 Al (×2); Cl to 1 Al"}, "top": {"eV_against_the_top_on_the_structures_mesh": 0.0, "parting_C7–H10_Å": 1.59, "bonded": "Ti to 5 Al; N to 1 Al (×2); H to 1 Al; Cl to 1 Al"}, "after": {"eV_against_the_top_on_the_structures_mesh": -0.39, "parting_C7–H10_Å": 2.46, "bonded": "Ti to 4 Al; N to 1 Al (×2); H to 1 Al; Cl to 1 Al"}}, "at_the_top": {"bonds_to_the_slab_Å": {"Ti1–Al(l)": [2.98, 3.01, 3.12, 3.14, 3.29], "N6–Al(l)": [1.94], "H10–Al(l)": [1.85], "N15–Al(l)": [1.93], "Cl20–Al(l)": [2.23]}, "own_bonds_Å": {"Ti1–N6": 2.13, "C2–N6": 1.48, "Ti1–C7": 2.21, "N6–C7": 1.43, "Ti1–H10": 1.85, "Ti1–N15": 2.24, "C11–N15": 1.48, "N15–C16": 1.48, "Ti1–Cl20": 2.69, "Ti1–Cl21": 2.31}, "bader_charge_e": -1.91, "bader_charges_e": {"Ti1": 1.61, "C2": 0.31, "N6": -1.4, "C7": 0.12, "C11": 0.28, "N15": -1.37, "C16": 0.29, "Cl20": -0.82, "Cl21": -0.59}, "work_function_eV": {"the_layer_alone": 4.44, "with_it": 4.47}, "wavenumbers_cm-1": "905i 57 66 81 97 108 131 145 156 175 182 204 213 230 239 242 271 287 293 307 334 342 394 459 465 495 527 708 876 883 940 1010 1056 1064 1066 1090 1097 1120 1150 1178 1198 1378 1383 1403 1412 1414 1424 1427 1432 1438 1451 1458 2854 2859 2896 2914 2955 2960 2977 3006 3010 3019 3038", "structure_Å": "Ti1 0.00 0.00 4.70; C2 -2.66 1.71 5.70; H3 -2.36 1.40 6.71; H4 -2.88 2.79 5.70; H5 -3.58 1.18 5.42; N6 -1.57 1.43 4.74; C7 -0.37 2.16 5.00; H8 -0.17 3.01 4.32; H9 -0.22 2.43 6.05; H10 0.99 1.55 4.44; C11 -0.78 -2.90 5.36; H12 -1.48 -3.76 5.37; H13 -0.46 -2.69 6.39; H14 0.10 -3.18 4.77; N15 -1.45 -1.70 4.79; C16 -2.70 -1.50 5.55; H17 -2.49 -1.15 6.57; H18 -3.34 -0.76 5.05; H19 -3.27 -2.44 5.61; Cl20 2.22 -1.49 5.06; Cl21 0.09 -0.06 7.01; Al(l) 2.10 -1.73 2.85; Al(l) -1.85 -1.79 2.90; Al(l) 2.02 1.29 2.92; Al(l) -1.97 1.30 2.84; Al(l) 0.05 -0.20 1.59"}}, "notes": ["In RPBE the reactant lies above the free molecule at this structure, so barriers and rates from that state mean little there."], "doubts": ["Some of these results are doubtful; see the notes after them."], "notes_on_the_results": {"doubts": ["Ti(N(CH3)2)2Cl2* has a moment, but r²SCAN+rVV10 would make the whole slab a magnet. So that method ran without spin, and its energy includes rev-vdW-DF2's change with spin, of -0.00 eV."]}, "run_times": ["a search for a fragment's layers with the learned potential PET-MAD (114 atoms): 3,559 s on 16 vCPUs (AMD EPYC).", "anneals by molecular dynamics, and relaxations with a learned potential, and not DFT (108 atoms): 106 s on one shared H100.", "relaxations with a learned potential, and not DFT (108 atoms): 1 s on one shared H100.", "rev-vdW-DF2 relaxation of a slab in our DFT code, 2 runs (108 atoms): 40 to 77 s each on 16 vCPUs (AMD EPYC, Intel Xeon).", "rev-vdW-DF2 single point on a slab in our DFT code, with a search for lower electronic states, 4 runs (108 to 129 atoms): 25 to 519 s each on 16 vCPUs (AMD EPYC, Intel Xeon).", "a search for a fragment's poses with the learned potential PET-MAD (129 atoms): 2,291 s on 16 vCPUs (Intel Xeon).", "a search for a step's saddles with the learned potential PET-MAD (129 atoms): 2,648 s on 16 vCPUs (Intel Xeon).", "rev-vdW-DF2 search for a saddle and its ends in our DFT code, with the learned potential PET-MAD choosing the steps (129 atoms): 1,768 s on 16 vCPUs (Intel Xeon).", "r²SCAN+rVV10 single point on a slab in our DFT code, with a search for lower electronic states, 2 runs (108 to 129 atoms): 256 to 521 s each on 16 vCPUs (Intel Xeon).", "optB88-vdW single point on a slab in our DFT code, with a search for lower electronic states, 2 runs (108 to 129 atoms): 74 to 95 s each on 16 vCPUs (AMD EPYC, Intel Xeon).", "RPBE single point on a slab in our DFT code, with a search for lower electronic states, 2 runs (108 to 129 atoms): 35 to 69 s each on 16 vCPUs (AMD EPYC, Intel Xeon).", "rev-vdW-DF2 force constants of an adsorbate by finite differences in our DFT code, 4 runs (129 atoms): 748 to 1,149 s each on 16 vCPUs (Intel Xeon)."]}